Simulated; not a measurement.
{"formula": "Y2Zn", "space_group": "I4/mmm", "property": "magnetic ground state among collinear orders", "method": {"name": "r²SCAN", "program": "dft", "known_error": "On metals with no moment on V to Ni or in an f shell in our tests, it told rightly whether a magnet has a net moment or is an antiferromagnet in 4 of 7, gave moments to 7 of 18 that have no magnetic order, and made weak magnets' moments several times too large. Its competing phases and elements may have used any of our builds. Put on one zero, their energies agreed within 0.13 meV per atom in nine of ten, but about one magnetic run in fifty ended in another state."}, "notes": ["The moments are spins alone, and a site's is that within a sphere whose radius is about 0.4 of its atom's shortest bond.", "r²SCAN can give a metal moments that are too large, or that the real one lacks, and can choose the wrong order."], "caution": "Some of these results are doubtful; see the notes after them.", "values": {"magnetic_order": "antiferromagnetic", "kind_of_order_is_decided_in_this_method": true, "net_moment_μB_per_formula_unit": 0.0, "site_moments_μB": {"Y": [0.13, -0.13]}, "list_of_orders": [{"order": "the ground state's order (spins opposed in none of the Y–Y pairs at 3.54 Å and half at 3.58 Å)", "energy_meV_per_magnetic_atom": -9.4}, {"order": "parallel spins", "energy_meV_per_magnetic_atom": 0}, {"order": "spins opposed in all of the Y–Y pairs at 3.54 Å and none at 3.58 Å", "energy_meV_per_magnetic_atom": 9.7}, {"order": "no moments", "energy_meV_per_magnetic_atom": 26}]}, "structure": {"cell": {"a": 3.576, "c": 12.357}, "sites": [["Y", "4e", 0, 0, 0.3572], ["Zn", "2a", 0, 0, 0]], "relaxed_in": "r²SCAN", "starting_structure": "a calculated one, made by putting other elements into a structure from the Materials Project or the Crystallography Open Database and relaxing it with the learned potential PET-OMat"}, "ground_state": {"method": "r²SCAN", "program": "dft", "energy_above_hull_meV_per_atom": 28}, "notes_on_the_results": {"notes": ["By their coarse meshes of k-points, the list's energies can be several meV off.", "The crystal lies 28 meV per atom above another structure of this formula, one from OQMD in space group Pnma.", "Spins are parallel out to 3.53 Å, and opposed in half of the Y–Y pairs at 3.58 Å and in half at 3.66 Å. The spins form (101) layers 1.0 to 2.5 Å apart, two up and two down.", "This is the lowest state found from ten collinear starts. The list's distances and energies, per Y, are from rougher runs with fewer k-points, on the structure relaxed from parallel spins. With the two compared states relaxed and with the full k-points, this state lies 10.4 meV per Y below parallel spins."]}}